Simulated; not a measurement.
{"formula": "CoRhF6", "space_group": "C2", "property": "Bader charges", "method": {"name": "r²SCAN+U (U = 2.3 eV on Co), with Bader's analysis of the density", "program": "our DFT code", "known_error": "In our tests on over 100 crystals, our DFT code's and VASP's mean charges of an element differed by 0.01 e in the median, and by about 0.3 e at most, in perchlorates, where our DFT code's match a calculation with all the electrons."}, "notes": ["A Bader charge is not an oxidation state: in a salt it's usually smaller, and in an alloy it also counts how the atoms share the space.", "Our own script averages the atoms' charges, and gives any maximum of the density on a bond between two like atoms of a non-metal or metalloid to those atoms.", "The remaining notes are on the crystal's structure and ground state.", "The crystal's structure is within 0.1 Å of space group P312.", "r²SCAN+U can choose the wrong magnetic order, or give one to a crystal that really has none.", "With a U, an order of the d orbitals can distort a crystal far more than it really does."], "caution": "The crystal's structure or ground state is in some doubt; see the notes after the results.", "values": {"mean_charges_e": {"Co": 1.67, "Rh": 2.01, "F": -0.61}, "mean_basin_volumes_Å3": {"Co": 8.8, "Rh": 10.5, "F": 12.5}}, "structure": {"cell": {"a": 4.835, "b": 8.394, "c": 4.635, "beta": 90.15}, "sites": [["Co", "2a", 0, 0, 0], ["Rh", "2b", 0, 0.6669, 0.5], ["F", "4c", 0.1551, 0.829, 0.2585], ["F", "4c", 0.1587, 0.508, 0.2545], ["F", "4c", 0.1741, 0.167, 0.2508]], "relaxed_in": "r²SCAN+U (U = 2.3 eV on Co)", "starting_structure": "a calculated one from the Alexandria database"}, "ground_state": {"method": "r²SCAN+U", "program": "our DFT code", "energy_above_hull_meV_per_atom": 10, "magnetic_order": "ferromagnetic"}, "notes_on_the_results": {"notes": ["The remaining notes are on the crystal's structure and ground state.", "The crystal's relaxation began in space group P312 with 8 atoms in the primitive cell, and didn't keep that symmetry.", "Another structure of this formula, one built by analogy with a form of NiRhF₆, in space group P-1, lies 8 meV per atom below the crystal.", "The crystal has moments on Rh, which has no U, and in our tests on such compounds so narrow a gap in r²SCAN+U was typically a seventh of HSE06's.", "The ground state leaves out spin–orbit coupling, which is strong on Rh, and can change or remove the moments, and with them the order and any gap."]}, "run_times": {"this_property": ["Our DFT code, r²SCAN+U single point with Bader charges (16 atoms, 192 k-points, spin-polarised): 1.7 min on 16 vCPUs (Intel Xeon)."]}}